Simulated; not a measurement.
{"formula": "K2Hg(SeO3)2", "space_group": "R-3m", "property": "spin–orbit splittings at the band edges", "method": {"name": "r²SCAN with spin–orbit coupling", "program": "dft", "known_error": "In our tests on 11 semiconductors with no atom heavier than tellurium, r²SCAN's split-off energies were typically 5% under the measured ones (in Carrier and Wei, arXiv:cond-mat/0403409), while its gaps are usually too narrow, and its spin splittings have had only one test against measurement (Sakano et al., arXiv:1205.3005)."}, "notes": ["The bands, and so the gap, were made self-consistent with spin–orbit coupling, with no atom moved.", "The crystal has an inversion, which with time reversal keeps every level twofold, so no band's spins are split.", "Coordinates of k are in the reciprocal axes of the conventional cell.", "The remaining notes are on the crystal's structure and ground state.", "The gap in r²SCAN is typically 20 to 30% too narrow, by our tests."], "values": {"r²SCAN_gap_without_the_coupling_eV": 2.62, "r²SCAN_gap_with_the_coupling_eV": 2.59, "valence_top_at": "zone-boundary point k = (0, 0.5, 1)", "conduction_bottom_at": "Γ", "valence_spin_splitting_meV": 0, "valence_spin_splitting_coefficient_α_eV_Å": 0, "conduction_spin_splitting_meV": 0, "conduction_spin_splitting_coefficient_α_eV_Å": 0}, "structure": {"cell": {"a": 5.727, "c": 19.205}, "sites": [["K", "6c", 0, 0, 0.1968], ["Hg", "3a", 0, 0, 0], ["Se", "6c", 0, 0, 0.3797], ["O", "18h", 0.155, 0.845, 0.5826]], "relaxed_in": "r²SCAN", "starting_structure": "a calculated one, made by putting other elements into a structure from the Materials Project or the Crystallography Open Database and relaxing it with the learned potential PET-OMat"}, "ground_state": {"method": "r²SCAN", "program": "dft", "energy_above_hull_meV_per_atom": 19, "magnetic_order": "none"}, "notes_on_the_results": {"notes": ["Without the coupling, neither edge is a threefold level that lies clear of the other bands, so no split-off energy is given."]}, "run_times": {"this_property": ["r²SCAN+SOC single point with band energies (11 atoms, 4×4×4 k-mesh, with a search for the band edges over many further k-points): 10 s on 16 vCPUs (Intel Xeon)."]}}